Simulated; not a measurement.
{"formula": "NbMoS4", "space_group": "P-6m2", "property": "band gap", "method": {"name": "HSE06, without phonons or spin–orbit coupling", "program": "dft", "known_error": "In our tests HSE06 left no gap in two magnets that are measured to have one of about 1 eV or more."}, "notes": ["The calculation keeps the crystal's symmetry, so it could miss a gap that needs orbitals or charges to order, or atoms to pair.", "Spin–orbit coupling, which is left out, can open a gap in a partly filled 4d or 5d shell.", "An atomic sphere holds only a third to three quarters of a 4d or 5d ion's spin.", "The remaining notes are on the crystal's structure and ground state.", "r²SCAN+rVV10 can give a metal moments that are too large, or that the real one lacks, and can choose the wrong order."], "caution": "The crystal's structure or ground state is in some doubt; see the notes after the results.", "values": {"band_gap_eV": 0.0, "sizes_of_the_largest_moments_within_atomic_spheres_μB": {"Nb": 0.46}}, "structure": {"cell": {"a": 3.26, "c": 12.185}, "sites": [["Nb", "1a", 0, 0, 0], ["Mo", "1b", 0, 0, 0.5], ["S", "2h", "1/3", "2/3", 0.13], ["S", "2i", "2/3", "1/3", 0.3748]], "relaxed_in": "r²SCAN+rVV10", "starting_structure": "a calculated one from the Open Quantum Materials Database"}, "ground_state": {"method": "r²SCAN+rVV10", "program": "dft", "energy_above_hull_meV_per_atom": 20, "band_gap_eV": 0.0, "magnetic_order": "antiferromagnetic"}, "notes_on_the_results": {"notes": ["The bands touch, cross or nearly do, so any gap is under 0.05 eV.", "The band edges aren't followed once the gap has closed, so how far the bands overlap or have crossed is unknown.", "The remaining notes are on the crystal's structure and ground state.", "Another structure of this formula, one from the Materials Project in space group Pm, lies 7 meV per atom below the crystal.", "In its magnetic order, a distortion shifts atoms by up to 0.01 Å, which is averaged out in the structure that is given.", "The ground state's bands, in r²SCAN+rVV10, touch or overlap only slightly, and that functional can close a real gap."]}, "run_times": {"this_property": ["HSE06 single point with band energies, 2 runs (24 atoms, 32 k-points, bands at 3 k-points, spin-polarised): 1.9 to 2.2 min each on 32 vCPUs (AMD EPYC).", "PBEsol+U single point, 4 runs (24 atoms, 6 k-points, spin-polarised): 16 to 25 s each on 4 vCPUs (AMD EPYC), summing to 81 s.", "PBEsol+U search for the lowest filling of the orbitals (24 atoms, 6 k-points, spin-polarised, light settings): 3.9 min on 4 vCPUs (AMD EPYC).", "Together these used 2.6 vCPU-hours."]}}